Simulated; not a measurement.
{"formula": "Al2SbAs", "space_group": "P-4m2", "property": "Pockels effect", "method": {"name": "r²SCAN perturbation theory for χ⁽²⁾, the Raman tensors and the Born charges, and r²SCAN+rVV10 finite displacements for the vibrations at Γ, in a clamped cell at 0 K and at low optical frequency", "program": "The DFT code, with our own scripts for combining those by Veithen, Gonze and Ghosez's formula", "known_error": "In our tests on three crystals whose gaps in r²SCAN are under 1.5 eV, CdSe's r was 0.9 times the measured one, GaAs's 1.4 times, and CuCl's had the wrong sign."}, "notes": ["r is in Voigt's notation, with x, y and z along a, b and c. Symmetry gives the entries that aren't listed, and all change sign in the inverted crystal.", "Each largest value is over all polarisations of the light and directions of the field. The field's sense, which isn't given, is the one that makes r positive, and its parts' signs follow that.", "A field E changes the refractive index n by −n³rE/2.", "The values leave out spin–orbit coupling.", "The remaining notes are on the crystal's structure and ground state.", "Without spin–orbit coupling, a narrow gap in r²SCAN+rVV10 of a compound of Sb, Te, Hg or Tl can be too wide as well as too narrow.", "With spin–orbit coupling a gap in r²SCAN+rVV10 is usually too narrow, so it needn't be nearer the real one than the gap without."], "values": {"largest_r_pm_per_V": 1.27, "largest_n3r_pm_per_V": 36.4, "largest_n3r_over_the_permittivity_along_the_field_pm_per_V": 3.29, "of_the_largest_r": {"light_polarised": "at θ = 58° from z and φ = 0° from x", "field": "at θ = 48° from z and φ = 0° from x", "electrons_part_pm_per_V": 2.09, "ions_part_pm_per_V": -0.82, "clamped_permittivity_along_the_field": 11.1, "vibrations_that_give_most": [{"frequency_cm-1": 335, "part_pm_per_V": -0.47, "kinetic_energy": "78% on Al and 13% on As"}, {"frequency_cm-1": 337, "part_pm_per_V": -0.32, "kinetic_energy": "78% on Al and 14% on As"}]}, "r_pm_per_V": {"r13": -1.18, "r51": -1.06}, "electrons_parts_pm_per_V": {"r13": -1.84, "r51": -1.8}, "ions_parts_pm_per_V": {"r13": 0.66, "r51": 0.74}, "refractive_indices_for_light_polarised": {"across c": 3.048, "along c": 3.082}}, "structure": {"cell": {"a": 4.177, "c": 5.92}, "sites": [["Al", "2g", 0, 0.5, 0.2692], ["Sb", "1a", 0, 0, 0], ["As", "1c", 0.5, 0.5, 0.5]], "relaxed_in": "r²SCAN+rVV10", "starting_structure": "an ordered model of a disordered alloy, made by putting other elements into a structure from the Materials Project or the Crystallography Open Database and relaxing it with the learned potential PET-OMat"}, "ground_state": {"method": "r²SCAN+rVV10", "program": "dft", "energy_above_hull_meV_per_atom": 37, "magnetic_order": "none"}, "notes_on_the_results": {"notes": ["The electrons' response keeps r²SCAN's own gap, which is about 1.1 eV on its k-mesh, though a mesh can miss the band edges. The cell is clamped, as above its acoustic resonances, so the part that a piezoelectric strain adds is left out.", "The product n³r is largest for about the same light and field as r.", "The ratio of n³r to the clamped permittivity along the field is largest for about the same light and field as r."]}, "run_times": {"this_property": ["r²SCAN DFPT Raman tensors and χ⁽²⁾ with their ground state (4 atoms, 144 k-points, 1,352-point k-mesh for the density and further k-points of its own for the field's response): 85 s on 16 vCPUs (AMD EPYC).", "r²SCAN+rVV10 finite-difference Γ-point phonons with their ground state (4 atoms, 216 k-points): 14 s on 16 vCPUs (AMD EPYC).", "r²SCAN DFPT permittivity and Born charges with their ground state (4 atoms, 216 k-points, 1,000-point k-mesh for the density and further k-points of its own for the field's response): 42 s on 4 vCPUs (AMD EPYC).", "Together these used 29 vCPU-minutes."]}}